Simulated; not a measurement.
{"formula": "Bi4MgS7", "space_group": "Cm", "property": "phonon spectrum", "method": {"name": "harmonic phonons by finite displacements in r²SCAN+rVV10", "program": "Our DFT code for the forces and phonopy 4.13 for the interpolation, with our own scripts for the force constants and sums", "known_error": "In our tests of r²SCAN, 11 of 136 crystals with a measured structure had an imaginary mode, and in 7 crystals whose lowest mode was at 20i to 73i cm⁻¹, VASP's lay within 9 cm⁻¹ of it."}, "notes": ["The force constants are from frozen waves at 6 distinct wavevectors, on a superlattice that is at least 7 Å across.", "The LO–TO splitting is from Born charges and ε∞ found by perturbation theory in our DFT code with r²SCAN.", "The optical frequencies at Γ are without the shift of the longitudinal modes.", "The zone's boundary is listed only where a wave doubles the cell.", "The dispersion's lines are in the reciprocal axes of the conventional cell, and run from Γ up to the wave that doubles the primitive cell. A point with * is interpolated, which is least sure for the lowest branches, and can make a real mode imaginary. At ζ = 0 the longitudinal modes have their shift for that direction. On a superlattice under 10 Å across, a low mode with * can be off by half or more, as one was in our test of HfVGe. A mode with * that lies below the lowest calculated one may be the interpolation's own error.", "A negative frequency is an imaginary one.", "Wavevectors q are in the reciprocal axes of the conventional cell.", "The vibrations are calculated without spin–orbit coupling, which can shift them with such heavy atoms.", "The remaining notes are on the crystal's structure and ground state.", "Without spin–orbit coupling, the gap in r²SCAN+rVV10 of a compound of Pb, Bi or Po can be far wider than the real one, as it is in PbTe and Bi₂Te₃.", "With spin–orbit coupling a gap in r²SCAN+rVV10 is usually too narrow, so it needn't be nearer the real one than the gap without."], "caution": "Some of these results are doubtful; see the notes after them.", "structure": {"cell": {"a": 12.886, "b": 3.947, "c": 12.023, "beta": 105.45}, "sites": [["Bi", "2a", 0, 0, 0], ["Bi", "2a", 0.1488, 0, 0.4322], ["Bi", "2a", 0.3107, 0, 0.1561], ["Bi", "2a", 0.6603, 0, 0.7467], ["Mg", "2a", 0.8982, 0, 0.5737], ["S", "2a", 0.0268, 0, 0.7719], ["S", "2a", 0.2847, 0, 0.6383], ["S", "2a", 0.3425, 0, 0.9466], ["S", "2a", 0.528, 0, 0.5348], ["S", "2a", 0.6608, 0, 0.0412], ["S", "2a", 0.7701, 0, 0.3745], ["S", "2a", 0.9664, 0, 0.2128]], "relaxed_in": "r²SCAN+rVV10", "starting_structure": "a calculated one from the Alexandria database"}, "values": {"has_imaginary_modes": true, "most_imaginary_frequency_cm-1": -13, "most_imaginary_at": "q = (0, 0, 1/2)", "highest_frequency_cm-1": 355, "optical_frequencies_at_gamma_cm-1": [12, 34, 38, 49, 53, 58, 73, 80, 87, 93, 97, 121, 128, 154, 159, 164, 176, 183, 187, 204, 216, 216, 222, 232, 246, 247, 248, 255, 267, 282, 288, 297, 338], "highest_longitudinal_frequency_at_gamma_cm-1": 355, "frequencies_at_zone_boundary_cm-1": {"q = (0, 0, 1/2)": [-13, 19, 22, 28, 37, 38, 40, 53, 62, 73, 84, 87, 93, 95, 124, 136, 154, 163, 164, 174, 185, 188, 205, 216, 217, 232, 243, 247, 252, 254, 261, 271, 283, 291, 299, 352], "q = (1, 0, 1/2)": [28, 30, 30, 33, 38, 40, 47, 47, 66, 74, 85, 100, 108, 115, 128, 139, 148, 180, 183, 192, 193, 201, 205, 218, 222, 223, 231, 239, 243, 259, 270, 273, 281, 292, 300, 342], "q = (1, 0, 0)": [29, 31, 34, 36, 39, 40, 47, 50, 70, 72, 83, 98, 105, 115, 128, 140, 148, 183, 184, 192, 195, 203, 209, 215, 218, 222, 232, 239, 244, 257, 264, 272, 286, 291, 301, 343], "q = (1/2, 1/2, 1/2)": [36, 45, 47, 53, 55, 58, 59, 69, 82, 87, 97, 98, 118, 130, 138, 150, 159, 173, 178, 182, 191, 194, 207, 216, 222, 226, 234, 236, 243, 244, 258, 263, 268, 278, 284, 334], "q = (1/2, 1/2, 0)": [38, 45, 46, 53, 54, 59, 62, 68, 80, 88, 95, 100, 117, 129, 140, 149, 160, 170, 176, 180, 192, 197, 209, 216, 225, 230, 235, 238, 244, 245, 252, 262, 267, 276, 285, 334]}, "dispersion_cm-1": {"(ζ, 0, 0)": {"ζ = 0": [0, 0, 0, 12, 34, 38, 53, 53, 58, 76, 84, 87, 96, 97, 123, 130, 154, 164, 175, 183, 187, 202, 216, 216, 221, 232, 246, 247, 247, 251, 265, 269, 283, 295, 299, 345], "ζ = 1/2*": [22, 25, 27, 34, 38, 44, 48, 51, 61, 69, 81, 94, 101, 120, 128, 137, 144, 173, 181, 183, 191, 198, 212, 217, 221, 228, 235, 241, 246, 257, 265, 269, 286, 294, 300, 344], "ζ = 1": [29, 31, 34, 36, 39, 40, 47, 50, 70, 72, 83, 98, 105, 115, 128, 140, 148, 183, 184, 192, 195, 203, 209, 215, 218, 222, 232, 239, 244, 257, 264, 272, 286, 291, 301, 343]}, "(0, ζ, 0)": {"ζ = 0": [0, 0, 0, 15, 34, 39, 49, 55, 58, 73, 80, 93, 97, 121, 128, 137, 159, 164, 176, 183, 187, 204, 216, 216, 222, 230, 245, 246, 248, 255, 267, 281, 282, 288, 297, 338], "ζ = 1/12*": [-16, 13, 29, 31, 36, 46, 54, 57, 60, 72, 79, 89, 110, 120, 127, 148, 162, 169, 179, 184, 188, 200, 214, 216, 222, 229, 241, 246, 248, 253, 265, 276, 282, 287, 296, 338], "ζ = 1/2*": [38, 45, 49, 52, 55, 58, 61, 67, 85, 90, 95, 99, 115, 130, 148, 154, 159, 169, 175, 187, 191, 196, 201, 203, 220, 226, 237, 241, 242, 249, 255, 260, 269, 279, 286, 334], "ζ = 1": [29, 31, 34, 36, 39, 40, 47, 50, 70, 72, 83, 98, 105, 115, 128, 140, 148, 183, 184, 192, 195, 203, 209, 215, 218, 222, 232, 239, 244, 257, 264, 272, 286, 291, 301, 343]}, "(0, 0, ζ)": {"ζ = 0": [0, 0, 0, 12, 36, 38, 52, 53, 59, 73, 84, 87, 95, 97, 125, 138, 154, 159, 164, 177, 187, 187, 204, 216, 217, 232, 246, 247, 248, 255, 261, 270, 285, 291, 298, 352], "ζ = 1/4*": [-10, 13, 17, 21, 34, 38, 49, 53, 60, 73, 84, 87, 94, 96, 124, 137, 154, 161, 164, 176, 186, 187, 205, 216, 217, 232, 244, 247, 250, 255, 261, 271, 284, 291, 299, 352], "ζ = 1/2": [-13, 19, 22, 28, 37, 38, 40, 53, 62, 73, 84, 87, 93, 95, 124, 136, 154, 163, 164, 174, 185, 188, 205, 216, 217, 232, 243, 247, 252, 254, 261, 271, 283, 291, 299, 352]}}, "density_of_states": {"bin_width_cm-1": 20, "percent_of_modes": [1, 6, 11, 8, 7, 4, 4, 4, 7, 10, 8, 9, 7, 7, 5, 0, 2, 1], "percent_imaginary": 0.1}, "mean_frequency_cm-1": null, "zero_point_energy_meV_per_atom": null, "vibrational_entropy_J_per_K_mol_atoms": null, "isochoric_heat_capacity_J_per_K_mol_atoms": null}, "ground_state": {"method": "r²SCAN+rVV10", "program": "our DFT code", "energy_above_hull_meV_per_atom": 18, "magnetic_order": "none"}, "notes_on_the_results": {"notes": ["There are imaginary modes at 1 of the 6 wavevectors that were calculated. The lowest calculated mode is 13i cm⁻¹ at q = (0, 0, 1/2). It has 80% of its kinetic energy on Bi and 18% on S, and moves the atoms mostly along b. Bi moves furthest. So the crystal would probably distort at 0 K, unless zero-point motion prevents it. Heat can make such a structure stable, which harmonic phonons can't show.", "The sums over the modes don't count as values, since they need every mode to be real. With every imaginary mode, which is 0.1% of all, taken as a real one of the same size, the sums over the zone give a mean frequency of 163 cm⁻¹, a zero-point energy of 30.4 meV per atom, and at 298 K an entropy of 36.7 and a heat capacity of 23.4 J/(K·mol of atoms). The lowest gap in the spectrum runs from 301 to 334 cm⁻¹."]}, "run_times": {"this_property": ["Our DFT code, r²SCAN+rVV10 single point (12 atoms, 96 k-points): 35 s on 4 vCPUs (AMD EPYC).", "Our DFT code, r²SCAN+rVV10 single point, 192 runs: from 9 s (12 atoms, 96 k-points) to 29 s (24 atoms, 48 k-points) on 16 vCPUs, summing to 63 min.", "Our DFT code, r²SCAN DFPT permittivity and Born charges with their ground state (12 atoms, 80 k-points, 540-point k-mesh for the density and further k-points of its own for the field's response): 2.1 min on 16 vCPUs (AMD EPYC).", "phonopy, phonon spectrum and thermal properties from given force constants (12 atoms): 4 s on 4 vCPUs (AMD EPYC).", "phonopy, phonon density of states from given force constants (12 atoms): 2 s on 4 vCPUs (AMD EPYC).", "phonopy, phonon dispersion from given force constants (12 atoms): 1 s on 4 vCPUs (AMD EPYC).", "Together these used 17 vCPU-hours."]}}